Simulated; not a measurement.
{"formula": "BiZn2VO6", "space_group": "P-1", "property": "vacancy", "of": {"defect": "O vacancy", "site": ["O", "2i", 0.135, 0.6605, 0.6209], "charge": 0}, "method": {"name": "r²SCAN supercell, relaxed in a fixed cell", "program": "dft", "known_error": "In 25 pure metals the vacancy's energy was 0.3 eV from the measured one on average and up to 1.1 eV off, and O's in twelve oxides 0.8 eV and up to 1.9; no alloy or metallic compound was checked, and of magnetic compounds only two oxides, whose O vacancies were 0.3 and 0.9 eV too high."}, "notes": ["It is in a supercell of 80 atoms that repeats every 10.5 Å.", "In the compound the chemical potential of O is at most its element's, and wherever it is lower, the vacancy costs less by as much.", "Only the neutral defect was calculated, though in a crystal with a gap a charged one may cost less.", "An element's sites are numbered in the order in which the structure lists them.", "The values leave out spin–orbit coupling."], "structure": {"cell": {"a": 5.725, "b": 6.863, "c": 6.897, "alpha": 80.32, "beta": 79.11, "gamma": 80.56}, "sites": [["Bi", "2i", 0.2157, 0.2963, 0.2147], ["Zn", "2i", 0.2762, 0.9082, 0.5885], ["Zn", "2i", 0.2792, 0.3876, 0.6719], ["V", "2i", 0.2284, 0.8052, 0.1148], ["O", "2i", 0.009, 0.3131, 0.8941], ["O", "2i", 0.135, 0.6605, 0.6209], ["O", "2i", 0.1393, 0.9848, 0.279], ["O", "2i", 0.3373, 0.9058, 0.8823], ["O", "2i", 0.3581, 0.1904, 0.494], ["O", "2i", 0.4448, 0.6222, 0.1944]], "relaxed_in": "r²SCAN", "starting_structure": "a calculated one from the Materials Project"}, "values": {"formation_energy_with_its_atom_put_in_its_element_eV": 4.19, "the_same_with_no_atom_moved_eV": 4.51, "element_as": "O₂ molecules", "change_of_net_moment_muB": 0.0}, "ground_state": {"method": "r²SCAN", "program": "dft", "energy_above_hull_meV_per_atom": 3, "magnetic_order": "none"}, "notes_on_the_results": {"notes": ["Of the sites that DFT relaxed, the cheapest is O2.", "Relaxing moves the nearest atoms: 2 Zn by between 0.23 Å inwards and 0.14 Å outwards; 1 Bi by 0.22 Å inwards. The only distance that shortens by 0.4 Å or more, to under 3.6 Å, is Bi–Zn, from 3.33 to 2.88 Å.", "The crystal's gap in r²SCAN is 3.02 eV, and the vacancy leaves 2.0 electrons in it, about 1.4 eV above the valence band.", "A learned potential (PET-OMat) gave DFT its first guesses. It also pushed the atoms around this vacancy to look for other minima, and the lowest that it reached in that way led DFT to a higher form. Also relaxed: O5, 0.04 eV higher (its largest move is Bi's 0.37 Å, its shortest new contact is Bi–Zn at 2.82 Å and its highest filled level lies about 1.4 eV above the valence band); O2 from a pushed guess, 0.24 eV higher (its largest move is Zn's 1.08 Å, its shortest new contact is O–Zn at 2.11 Å and its highest filled level lies about 1.7 eV above the valence band); O3, 0.44 eV higher (its largest move is Bi's 0.40 Å, its shortest new contact is Bi–V at 3.03 Å and its highest filled level lies about 1.3 eV above the valence band); O6, 0.65 eV higher; O1, 0.68 eV higher; O4, 1.01 eV higher.", "The remaining notes are on the crystal's structure and ground state.", "Without spin–orbit coupling, a wide gap in r²SCAN of an oxide of Bi is typically within about 10% of the measured edge of absorption."]}, "run_times": {"this_property": ["The learned potential PET-OMat, relaxations of a supercell with a vacancy (79 atoms, 6 defect positions): 3.2 min on 16 vCPUs (Intel Xeon).", "r²SCAN relaxation in a fixed cell, 13 runs (8 k-points): from 22 s (79 atoms, 6 steps) to 2.8 min (79 atoms, 11 steps) on 16 vCPUs, summing to 16 min.", "r²SCAN single point, 33 runs: from 11 s (20 atoms, 72 k-points) to 2.2 min (79 atoms, 8 k-points, spin-polarised) on 16 vCPUs, summing to 28 min.", "r²SCAN single point (20 atoms, 32 k-points): 16 s on 4 vCPUs (Intel Xeon).", "Together these used 13 vCPU-hours.", "Its runs, timed or not, include those on the perfect crystal, but not any shared ones behind its element's energy."]}}